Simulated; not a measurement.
{"formula": "Ba2YTaO6", "space_group": "Fm-3m", "property": "relaxed structure and ground state", "method": {"name": "PBE+D3", "program": "dft", "in_general": "The crystal is relaxed with density functional theory in a plane-wave PAW code, using PBE+D3, with spin. That is PBE, a GGA functional, with the D3(BJ) correction for dispersion forces. DFT starts from a learned potential's guess (PET-MAD or PET-OMat) where that lies near the starting structure, and from the starting structure too where the guess goes far. A few collinear magnetic orders are tried wherever a moment survives, and the relaxation keeps the starting symmetry unless such an order lowers it. All this is at 0 K, for perfectly ordered crystals, without zero-point energy, spin–orbit coupling or a Hubbard U."}, "structure": {"cell": {"a": 8.46}, "sites": [["Ba", "8c", 0.25, 0.25, 0.25], ["Y", "4a", 0, 0, 0], ["Ta", "4b", 0.5, 0.5, 0.5], ["O", "24e", 0.2636, 0, 0]], "relaxed_in": "PBE+D3", "starting_structure": "a calculated one from the Materials Project", "before_relaxation": {"space_group": "Fm-3m", "cell": {"a": 8.545}, "sites": [["Ba", "8c", 0.25, 0.25, 0.25], ["Y", "4a", 0, 0, 0], ["Ta", "4b", 0.5, 0.5, 0.5], ["O", "24e", 0.2644, 0, 0]]}}, "values": {"volume_Å3_per_atom": 15.14, "density_g_per_cm3": 7.03, "formation_energy_eV_per_atom": -3.26, "band_gap_eV": 3.5, "least_direct_gap_eV": 3.5, "magnetic_order": "none"}, "notes_on_the_results": {"notes": ["Relaxed Ba₂YTaO₆: space group Fm-3m, 10 atoms in the primitive cell, 15.14 Å³ per atom, 7.03 g/cm³", "Neighbours: Ba has 12 O at 2.99 Å [BaO₁₂ cuboctahedron]. Y has 6 O at 2.23 Å [YO₆ octahedron]. Ta has 6 O at 2.00 Å [TaO₆ octahedron]. O has 1 Ta at 2.00 Å, 1 Y at 2.23 Å and 4 Ba at 2.99 Å. The shortest Ba–Y distance is 3.66 Å and Ba–Ta 3.66 Å.", "Formation energy: −3.260 eV per atom, from bcc Ba (space group Im-3m), hcp Y (space group P6_3/mmc), bcc Ta (space group Im-3m) and O₂ molecules.", "Magnetism: no moments survive from a start with parallel spins.", "Band gap (PBE+D3): 3.50 eV, direct, at Γ."]}, "run_times": {"this_calculation": ["The learned potential PET-MAD, first guess at the structure, which DFT may not use (10 atoms): 11 s on 4 vCPUs (Intel Xeon).", "PBE+D3 single point, 2 runs (10 atoms): 5 s (7×7×7 k-mesh) and 6 s (4×4×4 k-mesh, spin-polarised) on 4 vCPUs (Intel Xeon).", "PBE+D3 relaxation (10 atoms, 4×4×4 k-mesh, 4 steps): 7 s on 4 vCPUs (Intel Xeon).", "PBE+D3 single point with band energies, 2 runs (10 atoms, 4×4×4 k-mesh): 3 s (bands at 2 k-points) and 6 s (bands at 32 k-points) on 4 vCPUs (Intel Xeon).", "s-dftd3, D3 dispersion energies at several volumes (10 atoms): 1 s on 4 vCPUs (Intel Xeon).", "Together these used 2.6 vCPU-minutes."]}}